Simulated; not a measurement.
{"step": "Ni(acac)2* → Ni(acac)* + acac*", "abbreviations": {"acac": "acetylacetonate, C5H7O2"}, "face": "NiSi₂(111)", "about": "Part of a network of reactions for the thermal atomic layer deposition of NiSi2 on itself. The slab was cut from the crystal at rev-vdW-DF2's lattice (a = 5.437 Å), and is 10.9 Å thick, with its lowest 50% of atoms held and Si outermost. In rev-vdW-DF2 it had the lowest surface energy of 18 endings of 9 low-index faces that aren't polar, each in its smallest cell, at chemical potentials midway between those of the film's equilibria with its two neighbouring solids. In rev-vdW-DF2's tests of this slab with Cl, CO and an adatom, a finer k-mesh than the energies' moved an energy of adsorption by up to 0.02 eV (2.5%), a wider cell (where the site was the same) by 0.009 eV (1.1%), and more held layers by 0.01 eV (1.2%), where the percentages are of those energies' mean size.", "method": "Plane-wave PAW DFT in our DFT code. rev-vdW-DF2 made the structures and vibrations, from starts that learned potentials proposed, and r²SCAN+rVV10, optB88-vdW and RPBE are single points on those structures. optB88-vdW is close kin to rev-vdW-DF2, so their agreement shows little, and RPBE has no dispersion, so it binds large fragments too weakly. A star marks what is adsorbed. Each fragment is alone in its cell on a clean face, where a film that grows is crowded and rough. Energies are electronic, with no zero-point energy unless they say so. The slab is Ni48Si96, with its lowest 72 atoms held, in a cell of 1.54 nm² by 27.5 Å, with a dipole correction. Its k-mesh is 2×2 shifted for structures and 2×2 shifted for energies, which are extrapolated from a Gaussian smearing of 0.2 eV. Each energy had a search for lower electronic states. rev-vdW-DF2's also tested for a magnet, and the other methods have spin only where it found one. Wavenumbers are with the slab held still, so by the reduced mass the stretch of a bond to one of its atoms is too low, by up to about half where that atom is much the lighter. Reactants and products are each at their lowest found, and apart, from runs that aren't among those timed here. For a metal complex that any cycle doses, a whole silane, H2, O2, O3 and N2O, that is only among the forms in which it lands from the gas. Free molecules and solids were relaxed in rev-vdW-DF2 too, in cells and meshes of their own, and each method has one cutoff for them and the slab. Atoms count as bonded within 1.22 times the sum of their covalent radii plus 0.1 Å, and hollows of different stacking aren't told apart.", "search": "The learned potential PET-MAD began 32 scans, and refined the lowest. Another learned potential climbed from 32 copies of the lowest tops. DFT tried 2 of the lowest paths, and a lower one may exist. Moves between sites and conformers are taken to be faster than the step. One calculator jumped between all these structures, which is the likely cause of any warning on its trajectory's energy.", "known_errors": ["Against 15 barriers of small molecules on Ru, Rh, Ir and NiAl, derived from measurements (three are those of functionals that match molecular beams, one of them RPBE), the mean absolute error was 0.41 eV (46% of the mean size) in rev-vdW-DF2, 0.50 (55%) in r²SCAN+rVV10, 0.35 (39%) in optB88-vdW and 0.16 (18%) in RPBE. On average rev-vdW-DF2 put the 7 from the gas 0.56 eV (77%) too low, the 5 splittings on the surface 0.29 eV (31%) too low and the 3 recombinations 0.28 eV (22%) too high. In rev-vdW-DF2, 29 differences between them of over 0.2 eV (0.87 on average) were 58% off, and 86% had the right sign. So rev-vdW-DF2 missed our pass mark (0.2 eV and 25%, with differences under 50% off and 85% right in sign). RPBE met it. Trends between faces are barely tested. No measured case had a halogen, a precursor or a large ligand, or was on Mo or a silicide.", "In all 26 whole reactions that were checked against tabulated enthalpies (of metal halides, carbonyls and RuO₄), all four methods put the way from the gaseous precursor to the film too far uphill, by a mean 1.6 to 1.9 eV a molecule (47% to 57% of the mean size). Their spread doesn't show this error, and how it's shared among the steps is unknown.", "A random 162 steps were searched again on PET-MAD alone, about three times as hard and from another seed. In rev-vdW-DF2 its top was over 0.1 eV lower (about 14% of a typical barrier) in 24, and that much higher in 11. Only 10 of the lower ones were converged saddles that lead to the products, and those were at most 0.5 eV lower.", "As a test of the program alone, VASP made r²SCAN+rVV10 single points on the same structures for 1099 steps of smaller fragments without spin. Its barriers differed from our DFT code's by a mean 0.004 eV (0.6% of their mean size), and by at most 0.03."], "outcome": "On the lowest proposed path DFT found no saddle, and its products relaxed straight back to the reactants. The path may rise further, so the barrier is a lower bound for it. The top is no stationary point: DFT relaxed it with its reacting coordinates held where PET-MAD's path was highest, and with springs on any other bond within the adsorbate that was about to part.", "top_above_the_reactants_eV": {"rev-vdW-DF2": 0.15, "r²SCAN+rVV10": 0.25, "optB88-vdW": 0.14, "RPBE": 0.58, "range": "0.44 eV, 157% of their mean size (0.11 eV without RPBE)"}, "top_above_the_free_molecule_eV": {"rev-vdW-DF2": -1.64, "r²SCAN+rVV10": -2.15, "optB88-vdW": -1.83, "RPBE": 0.7, "range": "2.85 eV, 180% of their mean size (0.51 eV without RPBE)", "signs": "differ, but only by RPBE's"}, "reaction_energy_eV": {"rev-vdW-DF2": -1.74, "r²SCAN+rVV10": -1.32, "optB88-vdW": -1.65, "RPBE": -1.58, "range": "0.42 eV, 27% of their mean size (0.42 eV without RPBE)", "signs": "agree"}, "rates": {"about": "By transition-state theory, at kT/h over the highest in free energy of the top and the two sides, with no tunnelling, diffusion or count of equivalent paths. Where two fragments meet, a constant is per site, and is to be multiplied by both coverages. The adsorbate's atoms vibrate harmonically on a rigid slab, with imaginary modes and those under 50 cm⁻¹ raised to that, which understates the entropy of what is loosely bound.", "°C": [200, 300, 400], "forward": {"rev-vdW-DF2_zero_point_change_to_the_top_eV": -0.02, "rev-vdW-DF2_prefactor_over_the_top_at_300_°C_per_s": "7.0e+10", "log10_rate_constant_per_s": {"rev-vdW-DF2": [9.5, 9.7, 9.9], "r²SCAN+rVV10": [8.4, 8.8, 9.1], "optB88-vdW": [9.6, 9.8, 9.9], "RPBE": [4.9, 5.9, 6.6], "range": [4.7, 3.9, 3.3], "range_without_RPBE": [1.2, 1.0, 0.8]}}, "backward": {"rev-vdW-DF2_zero_point_change_to_the_top_eV": 0.02, "rev-vdW-DF2_prefactor_over_the_top_at_300_°C_per_s": "5.7e+11", "log10_rate_constant_per_s": {"rev-vdW-DF2": [-8.5, -5.0, -2.5], "r²SCAN+rVV10": [-5.2, -2.3, -0.2], "optB88-vdW": [-7.4, -4.1, -1.8], "RPBE": [-11.5, -7.4, -4.6], "range": [6.3, 5.1, 4.4], "range_without_RPBE": [3.3, 2.7, 2.3]}}, "from_the_gas": {"about": "Of an ideal gas that is trapped at every collision, and then either leaves or takes this step, on 15 sites a nm².", "collisions_per_site_and_s_at_10_Pa": [5000.0, 4600.0, 4200.0], "log10_chance_per_collision": {"rev-vdW-DF2": [0.0, 0.0, 0.0], "r²SCAN+rVV10": [0.0, 0.0, 0.0], "optB88-vdW": [0.0, 0.0, 0.0], "RPBE": [-15.1, -13.8, -12.8], "range": [15.1, 13.8, 12.8], "range_without_RPBE": [0.0, 0.0, 0.0]}}}, "in_rev-vdW-DF2": {"apart": {"Ni(acac)2*": "Ni to 1 Ni and 1 Si; C to 1 Si; O to 1 Si", "Ni(acac)*": "Ni to 3 Ni and 4 Si; C to 1 Si; O to 1 Si (×2)", "acac*": "O to 1 Si (×2)"}, "along_the_path": {"before": {"eV_against_the_top_on_the_structures_mesh": -0.02, "parting_Ni1–O7_Å": 2.44, "bonded": "Ni to 1 Ni and 2 Si; C to 1 Si (×2); O to 1 Si (×2)"}, "top": {"eV_against_the_top_on_the_structures_mesh": 0.0, "parting_Ni1–O7_Å": 2.18, "bonded": "Ni to 1 Ni and 2 Si; C to 1 Si (×2); O to 1 Si (×2)"}}, "at_the_top": {"bonds_to_the_slab_Å": {"Ni1–Ni(s)": [2.58], "Ni1–Si(s)": [2.7, 2.82], "C6–Si(s)": [2.07], "O7–Si(s)": [1.75], "O15–Si(s)": [1.73], "C22–Si(s)": [2.1]}, "own_bonds_Å": {"C2–C6": 1.52, "Ni1–O7": 2.18, "C6–O7": 1.47, "C6–C8": 1.49, "C8–C10": 1.34, "C10–C11": 1.49, "Ni1–O15": 1.96, "C10–O15": 1.4, "C16–C20": 1.5, "Ni1–O21": 1.96, "C20–O21": 1.26, "C20–C22": 1.48, "C22–C24": 1.47, "C24–C25": 1.5, "Ni1–O29": 2.02, "C24–O29": 1.25}, "bader_charge_e": -2.0, "bader_charges_e": {"Ni1": 0.76, "C2": 0.03, "C6": -0.03, "O7": -1.27, "C8": -0.02, "C10": 0.43, "C11": 0.04, "O15": -1.34, "C16": 0.0, "C20": 0.83, "O21": -1.11, "C22": -0.42, "C24": 0.85, "C25": 0.0, "O29": -1.11}, "work_function_eV": {"clean": 4.74, "with_it": 3.89}, "d_band_centre_of_the_bonded_atoms_when_clean_eV": -2.66, "moment_of_the_cell_μB": 1.11, "largest_move_of_a_slab_atom_Å": 0.36, "wavenumbers_cm-1": "42 56 68 93 95 113 114 119 123 148 154 163 167 187 198 214 224 231 238 249 254 280 301 330 375 378 420 428 430 487 513 540 563 591 598 655 658 728 799 871 879 891 926 951 968 984 999 1002 1012 1018 1020 1045 1142 1145 1159 1214 1283 1299 1334 1340 1344 1361 1401 1403 1409 1409 1412 1413 1426 1431 1519 1568 1647 2914 2916 2918 2925 2971 2975 2979 2984 2990 2996 3031 3045 3052 3064", "structure_Å": "Ni1 0.00 0.00 1.82; C2 0.67 4.25 2.74; H3 -0.11 4.80 2.20; H4 1.50 4.93 2.95; H5 0.25 3.89 3.70; C6 1.15 3.06 1.92; O7 -0.01 2.18 1.68; C8 2.25 2.34 2.62; H9 2.84 2.97 3.30; C10 2.64 1.06 2.51; C11 3.76 0.40 3.24; H12 4.49 -0.01 2.52; H13 4.28 1.11 3.90; H14 3.39 -0.44 3.84; O15 1.95 0.18 1.68; C16 -3.73 -1.32 3.26; H17 -3.64 -1.77 4.26; H18 -4.37 -1.99 2.65; H19 -4.20 -0.33 3.35; C20 -2.37 -1.20 2.64; O21 -1.80 -0.08 2.60; C22 -1.70 -2.41 2.14; H23 -2.34 -3.30 2.14; C24 -0.39 -2.63 2.78; C25 -0.08 -3.97 3.37; H26 -0.77 -4.19 4.20; H27 0.96 -3.99 3.73; H28 -0.22 -4.75 2.61; O29 0.46 -1.71 2.81; Ni(s) -0.10 -0.05 -0.75; Si(s) -0.95 1.95 0.22; Si(s) 2.12 0.00 -0.03; Si(s) 1.96 3.70 0.12; Si(s) -1.23 -1.96 0.14"}}, "notes": ["Whatever has over nine atoms other than H is in a wider cell than the rest. Each energy is taken against its own cell's clean slab.", "In RPBE the reactant lies above the free molecule at this structure, so that method's rates here mean little."], "run_times": ["a search for a fragment's poses with the learned potential PET-MAD (173 atoms): 4,553 s on 16 vCPUs (Intel Xeon).", "a search for a step's saddles with the learned potential PET-MAD (173 atoms): 5,457 s on 16 vCPUs (Intel Xeon).", "rev-vdW-DF2 search for a saddle and its ends in our DFT code, with the learned potential PET-MAD choosing the steps, 2 runs (173 atoms): 722 to 4,268 s each on 16 vCPUs (AMD EPYC, Intel Xeon).", "rev-vdW-DF2 relaxation of a slab in our DFT code (144 atoms): 56 s on 16 vCPUs (AMD EPYC).", "rev-vdW-DF2 single point on a slab in our DFT code, with a search for lower electronic states, 3 runs (144 to 173 atoms): 54 to 487 s each on 16 vCPUs (AMD EPYC).", "r²SCAN+rVV10 single point on a slab in our DFT code, with a search for lower electronic states, 2 runs (144 to 173 atoms): 441 to 442 s each on 16 vCPUs (AMD EPYC, Intel Xeon).", "optB88-vdW single point on a slab in our DFT code, with a search for lower electronic states, 2 runs (144 to 173 atoms): 44 to 300 s each on 16 vCPUs (AMD EPYC).", "RPBE single point on a slab in our DFT code, with a search for lower electronic states, 2 runs (144 to 173 atoms): 52 to 590 s each on 16 vCPUs (AMD EPYC, Intel Xeon).", "searches for saddles and their ends with a learned potential, and not DFT (173 atoms): 26 s on one shared H100.", "rev-vdW-DF2 force constants of an adsorbate by finite differences in our DFT code, 5 runs (173 atoms): 1,755 to 3,994 s each on 16 vCPUs (AMD EPYC, Intel Xeon)."]}